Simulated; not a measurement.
{"formula": "TlAlSe2", "space_group": "I4/mcm", "property": "lattice thermal conductivity", "of": {"temperature_K": 600}, "method": {"name": "the phonons' Boltzmann equation with three-phonon, four-phonon and isotope scattering, and wave-like tunnelling between branches, on forces from r²SCAN+rVV10", "program": "The DFT code, phono3py 4.13 and FourPhonon 1.3, with our own scripts for the force constants", "known_error": "In our tests near 300 K, some in PBEsol, crystals that were too anharmonic for this method or had imaginary modes came out at 0.3 to 4 times the measured value."}, "notes": ["Wavevectors q are in the reciprocal axes of the conventional cell. After ≡ comes the shortest equivalent one.", "The vibrations are calculated without spin–orbit coupling, which can shift them with such heavy atoms.", "The remaining notes are on the crystal's structure and ground state.", "The measured crystal that matches it was made under high pressure, and may be only metastable at normal pressure.", "Without spin–orbit coupling, a narrow gap in r²SCAN+rVV10 of a compound of Sb, Te, Hg or Tl can be too wide as well as too narrow.", "With spin–orbit coupling a gap in r²SCAN+rVV10 is usually too narrow, so it needn't be nearer the real one than the gap without."], "caution": "Some of these results are doubtful; see the notes after them.", "structure": {"cell": {"a": 8.073, "c": 6.348}, "sites": [["Tl", "4a", 0, 0, 0.25], ["Al", "4b", 0, 0.5, 0.25], ["Se", "8h", 0.1593, 0.6593, 0]], "relaxed_in": "r²SCAN+rVV10", "starting_structure": "a calculated one from the Materials Project"}, "values": {"conductivity_W_per_m_K": null}, "ground_state": {"method": "r²SCAN+rVV10", "program": "dft", "energy_above_hull_meV_per_atom": 0, "magnetic_order": "none"}, "notes_on_the_results": {"notes": ["The conductivity isn't settled, since at 600 K the calculated widths of its phonons are on average 35.3% of their frequencies, counting none as over 100%, and we trust this perturbation theory only up to 8%. Without four-phonon scattering, whose calculated rates are unsure once they are so high, the mean width would be 15.6%. The fitted force constants give no imaginary phonon.", "The solution itself came to 0.35 W/(m K), as a mean over directions. That and the figures below may be far off, and count as no values. In our tests, crystals that were too anharmonic mostly came out at 0.4 to 0.9 times their measured conductivities, but CuI at 4 times. The force constants were fitted to the forces in 90 randomly displaced supercells, with Born charges found by perturbation theory with r²SCAN.", "By direction, the solution came to 0.14 W/(m K) in the plane of a and b, and 0.78 along c.", "The heat capacity is 1.57 MJ/(m³ K). In displacements as large as classical thermal motion's, the cubic forces are 26% of the harmonic ones. The strongest bonds set that figure, which says little of a loosely held atom. Over all the modes, most of which carry little heat, the phonons' widths are on average 35.3% of their frequencies, and would be 15.6% without four-phonon scattering. Four-phonon collisions make 42% of the scattering of those that carry the heat.", "Half of the heat is carried by phonons below 142 cm⁻¹, and nine tenths below 371, in a spectrum that reaches 414 and whose widest gap runs from 208 to 287. Half is carried by free paths of over 0.77 nm, in modes that hold 6.0% of the heat capacity. Half is carried by phonons that are faster than 2.0 km/s, and half by those that live longer than 0.41 ps. These medians follow whichever modes still carry the heat, so more scattering can raise them. Those figures are of the mean over directions. In the worst one, half of the heat is carried by modes that hold 4.4% of the heat capacity, and the carriers' velocities have a median component that way of 0.55 km/s, and their lifetimes a median of 0.30 ps. In the best, those are 4.9%, 2.0 km/s and 0.42 ps.", "By frequency, 57% of the heat is carried below 150 cm⁻¹, and from there, in steps of 50 cm⁻¹, the shares are 22, 0, 0, 6 and 13%, with 2% above 400. By branch, counted from the lowest at each wavevector, the first 6 carry 0, 0, 2, 2, 6 and 3%, and the other 18 together 86%.", "These are the 8 modes with the largest shares of the heat on this mesh of 1,078 wavevectors, each with its number of equivalent wavevectors, its frequency, speed and lifetime, and their joint share: branch 16 at q = (4/7, 1/7, 2/11), ×16, 157 cm⁻¹, 2.0 km/s, 1.8 ps, 1.2%; branch 16 at q = (4/7, 1/7, 3/11), ×16, 147 cm⁻¹, 2.3 km/s, 1.2 ps, 1.0%; branch 16 at q = (5/7, 1/7, 3/11), ×16, 149 cm⁻¹, 2.2 km/s, 1.1 ps, 0.9%; branch 16 at q = (3/7, 1/7, 2/11), ×16, 155 cm⁻¹, 2.1 km/s, 1.2 ps, 0.9%; branch 16 at q = (5/7, 1/7, 2/11), ×16, 159 cm⁻¹, 1.9 km/s, 1.4 ps, 0.8%; branch 16 at q = (3/7, 2/7, 2/11), ×16, 155 cm⁻¹, 2.1 km/s, 1.1 ps, 0.8%; branch 16 at q = (3/7, 1/7, 3/11), ×16, 144 cm⁻¹, 2.4 km/s, 0.88 ps, 0.8%; branch 16 at q = (2/7, 1/7, 2/11), ×16, 154 cm⁻¹, 2.2 km/s, 1.0 ps, 0.8%. The modes nearest Γ also stand for the longer waves that the mesh misses, so their shares, and those of the lowest frequencies, depend on the mesh. The four-phonon rates are sampled at random, so the lifetime and share of a mode that is scattered mostly that way can be far off.", "It would be 90% higher without four-phonon scattering, the same with one isotope of each element, and 1% lower by relaxation times, which treat every collision as resisting the flow. The rise without four-phonon scattering is more than those collisions' share suggests, partly since it rests on modes with little other scattering, which are sampled coarsely. Tunnelling between modes gives 42% of it, or 0.15 W/(m K), which is left out of the shares of the heat above. In grains of 100 nm, whose walls scatter every phonon, it is 0.35 W/(m K), or 100% as much. That includes 0.15 W/(m K) of tunnelling, which was calculated again with the walls' scattering added to the modes' widths. Of the heat in those grains, tunnelling aside, half is carried below 142 cm⁻¹ and nine tenths below 371, and the lowest three branches carry 3%. With tunnelling, the conductivity within such a grain is 0.14 W/(m K) along a, 0.14 along b and 0.77 along c. Tunnelling isn't calculated again for the mean values without four-phonon scattering and with one isotope of each element, but is held at 0.15 W/(m K).", "By the fitted force constants, the lowest optical mode at Γ is 12 cm⁻¹, moving the atoms mostly perpendicular to c, with 100% of its kinetic energy on Tl; and the lowest mode of the waves that double the cell, at the zone-boundary point q = (0, 0, 1) ≡ (1, 0, 0), is 7 cm⁻¹, moving the atoms mostly perpendicular to c, with 99% of its kinetic energy on Tl. Under 40 cm⁻¹ the fit can be off by tens of cm⁻¹, and can hide a weak instability. A mode can be low because its atoms are heavy, so these shares needn't show which atom is held most loosely.", "At 600 K its phonons are strongly damped. Heat then also shifts their frequencies, which is left out, and can change the value by a third or more.", "In its harmonic spectrum, by frozen waves, a mode at Γ or on the zone's boundary is too soft, beside the calculation's noise, to be sure of its frequency or that it's real."]}, "run_times": {"this_property": ["Drawing of randomly displaced supercells: 1 s on 4 vCPUs (Intel Xeon).", "r²SCAN+rVV10 single point, 76 runs: from 6 s (40 atoms, 6 k-points) to 26 s (40 atoms, 18 k-points) on 16 vCPUs (AMD EPYC), summing to 17 min.", "r²SCAN+rVV10 single point, 18 runs: from 18 s (40 atoms, 4 k-points) to 33 s (24 atoms, 12 k-points) on 4 vCPUs (AMD EPYC), summing to 7.7 min.", "r²SCAN DFPT permittivity and Born charges with their ground state (8 atoms, 5×5×5 k-mesh, 8×8×8 k-mesh for the density and further k-points of its own for the field's response): 75 s on 16 vCPUs (AMD EPYC).", "phono3py and FourPhonon, phonon Boltzmann transport with three-phonon scattering and randomly sampled four-phonon processes, after a fit of force constants to given forces (8 atoms, 1,078 three-phonon q-points): 2.3 min on 16 vCPUs (Intel Xeon).", "Together these used 5.9 vCPU-hours."]}}